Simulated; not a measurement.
{"fragment": "C2H2", "formula": "C2H2", "face": "Al₃Ti(110)", "about": "Part of a network of reactions for the thermal atomic layer deposition of Al3Ti on itself. The slab was cut from the crystal at rev-vdW-DF2's lattice (a = 3.833, c = 8.610 Å), and is 8.1 Å thick, with its lowest 57% of atoms held and Al outermost. In rev-vdW-DF2 it had the lowest surface energy of 23 endings of 9 low-index faces that aren't polar, each in its smallest cell, at chemical potentials midway between those of the film's equilibria with its two neighbouring solids. In rev-vdW-DF2's tests of this slab with Cl, CO and an adatom, a finer k-mesh than the energies' moved an energy of adsorption by up to 0.03 eV (1.9%), a wider cell (where the site was the same) by 0.007 eV (0.5%), and more held layers by 0.07 eV (4.5%), where the percentages are of those energies' mean size.", "method": "Plane-wave PAW DFT. rev-vdW-DF2 made the structures and vibrations, from starts that learned potentials proposed, and r²SCAN+rVV10, optB88-vdW and RPBE are single points on those structures. optB88-vdW is close kin to rev-vdW-DF2, so their agreement shows little, and RPBE has no dispersion, so it binds large fragments too weakly. A star marks what is adsorbed. Each fragment is alone in its cell on a clean face, where a film that grows is crowded and rough. Energies are electronic, with no zero-point energy unless they say so. The slab is Al66Ti18, with its lowest 48 atoms held, in a cell of 1.40 nm² by 22.5 Å, with a dipole correction. Its k-mesh is 2×2 shifted for structures and 3×3 shifted for energies, which are extrapolated from a Gaussian smearing of 0.2 eV. Each energy had a search for lower electronic states. rev-vdW-DF2's also tested for a magnet, and the other methods have spin only where it found one. Free molecules and solids were relaxed in rev-vdW-DF2 too, in cells and meshes of their own, and each method has one cutoff for them and the slab. Atoms count as bonded within 1.22 times the sum of their covalent radii plus 0.1 Å, and hollows of different stacking aren't told apart. Wavenumbers are with the slab held still, so by the reduced mass the stretch of a bond to one of its atoms is too low, by up to about half where that atom is much the lighter.", "search": "The learned potential PET-MAD relaxed 40 starts, which were made by docking it at random sites. It then tried 16 changes to the lowest. Another learned potential relaxed 96 more starts. DFT relaxed 4 of the proposed structures.", "known_errors": ["Against 9 binding energies of H, O and small molecules on Ru, Rh and Ir, derived from measurements, the mean absolute error was 0.33 eV (29% of the mean size) in rev-vdW-DF2, 0.49 (43%) in r²SCAN+rVV10, 0.33 (29%) in optB88-vdW and 0.29 (25%) in RPBE. In rev-vdW-DF2, all of them were too strong. RPBE's error is mostly that of NH₃ and two alkanes, which it binds too weakly or not at all. In rev-vdW-DF2, 7 differences between them of over 0.2 eV (0.61 on average) were 25% off, and 100% had the right sign. So rev-vdW-DF2 missed our pass mark (0.2 eV and 25%, with differences under 50% off and 85% right in sign). Trends between faces are barely tested. No measured case had a halogen, a precursor or a large ligand, or was on Mo or a compound.", "A random 75 early fragments were searched again, about three times as hard and from another seed. In rev-vdW-DF2 that found a state over 0.1 eV lower (3% of a mean formation energy) in 6 of them, by at most 0.8 eV. The larger ones among them had had about 50 to 65 starts on PET-MAD, where later ones have 112."], "adsorption_energy_eV": {"reaction": "C2H2(g) → C2H2*", "rev-vdW-DF2": -2.27, "r²SCAN+rVV10": -2.4, "optB88-vdW": -2.22, "RPBE": -1.49, "range": "0.91 eV, 43% of their mean size (0.18 eV without RPBE)", "signs": "agree"}, "formation_energy_eV": {"reaction": "2 CH4(g) → C2H2* + 3 H2(g)", "rev-vdW-DF2": 2.23, "r²SCAN+rVV10": 2.51, "optB88-vdW": 2.21, "RPBE": 3.05, "range": "0.84 eV, 34% of their mean size (0.30 eV without RPBE)", "signs": "agree"}, "desorption": {"about": "Whole, by detailed balance with an ideal gas, assuming that every collision sticks with no barrier, on 15 sites a nm². It may react sooner. The adsorbate's atoms vibrate harmonically on a rigid slab, with imaginary modes and those under 50 cm⁻¹ raised to that, which understates the entropy of what is loosely bound.", "°C": [200, 300, 400], "rev-vdW-DF2_zero_point_change_on_adsorbing_eV": 0.06, "free_energy_of_adsorption_at_10_Pa_eV": {"rev-vdW-DF2": [-1.03, -0.78, -0.52], "r²SCAN+rVV10": [-1.16, -0.9, -0.65], "optB88-vdW": [-0.98, -0.72, -0.46], "RPBE": [-0.25, 0.01, 0.27]}, "log10_rate_constant_per_s": {"rev-vdW-DF2": [-6.8, -2.7, 0.2], "r²SCAN+rVV10": [-8.2, -3.8, -0.7], "optB88-vdW": [-6.2, -2.2, 0.6], "RPBE": [1.5, 4.2, 6.1], "range": [9.7, 8.0, 6.8], "range_without_RPBE": [2.0, 1.6, 1.3]}}, "in_rev-vdW-DF2": {"bonded": "C to 2 Al and 1 Ti (×2)", "bonds_to_the_slab_Å": {"C1–Al(s)": [2.12, 2.19], "C1–Ti(s)": [2.19], "C3–Al(s)": [2.03, 2.03], "C3–Ti(s)": [2.35]}, "own_bonds_Å": {"C1–H2": 1.1, "C1–C3": 1.48, "C3–H4": 1.1}, "bader_charge_e": -2.46, "bader_charges_e": {"C1": -1.23, "H2": 0.03, "C3": -1.3, "H4": 0.04}, "work_function_eV": {"clean": 4.3, "with_it": 4.09}, "d_band_centre_of_the_bonded_atoms_when_clean_eV": 1.23, "largest_move_of_a_slab_atom_Å": 0.47, "wavenumbers_cm-1": "280 300 369 409 488 725 763 963 1031 1144 2955 2964", "poses_and_their_eV_above_it_on_the_structures_mesh": [["C to 2 Al and 1 Ti (×2)", 0.0], ["C to 2 Al and 1 Ti (×2)", 0.32], ["C to 1 Al and 1 Ti (×2)", 0.34]], "structure_Å": "C1 0.00 0.00 0.45; H2 0.60 -0.38 1.29; C3 -1.20 0.78 0.83; H4 -1.58 0.55 1.84; Ti(s) -1.38 -0.37 -1.20; Al(s) 1.35 -0.26 -1.16; Al(s) 0.15 2.17 0.22; Al(s) -2.71 1.81 -0.06"}, "run_times": ["a search for a fragment's poses with the learned potential PET-MAD (88 atoms): 114 s on 16 vCPUs (AMD EPYC).", "relaxations with a learned potential, and not DFT (88 atoms): 10 s on one shared H100.", "rev-vdW-DF2 relaxation of a slab, 5 runs (84 to 88 atoms): 22 to 99 s each on 16 vCPUs (AMD EPYC, Intel Xeon).", "rev-vdW-DF2 single point on a slab, with a search for lower electronic states, 3 runs (84 to 88 atoms): 23 to 285 s each on 16 vCPUs (AMD EPYC, Intel Xeon).", "r²SCAN+rVV10 single point on a slab, with a search for lower electronic states, 2 runs (84 to 88 atoms): 110 to 394 s each on 16 vCPUs (AMD EPYC, Intel Xeon).", "optB88-vdW single point on a slab, with a search for lower electronic states, 2 runs (84 to 88 atoms): 43 to 72 s each on 16 vCPUs (AMD EPYC).", "RPBE single point on a slab, with a search for lower electronic states, 2 runs (84 to 88 atoms): 26 to 31 s each on 16 vCPUs (AMD EPYC).", "rev-vdW-DF2 force constants of an adsorbate by finite differences in the DFT code (88 atoms): 265 s on 16 vCPUs (AMD EPYC)."]}